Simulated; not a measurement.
{"formula": "WO2(SeO3)", "space_group": "Cc", "property": "Raman spectrum", "method": {"name": "harmonic modes at Γ, from force constants, Born charges and Raman tensors by perturbation theory in r²SCAN, with Placzek's formula for a powder's areas at 532 nm and 300 K, off resonance", "program": "The DFT code, with our own scripts for the modes, their symmetries and their areas", "known_error": "In our tests on 40 insulators, half of 110 measured Raman lines were met within 1.4%, and nine in ten within 7%; the line of largest area was the one that is measured strongest in 8 of 10 crystals (whose spectra we took from memory), and no efficiency was set against a measured one."}, "notes": ["Strongest means of largest area. Widths aren't calculated, and a narrow line may stand taller.", "Only a few kinds of bond are examined in naming a mode's motion, so it may also stretch others.", "Stability away from Γ wasn't calculated.", "The values leave out spin–orbit coupling.", "The remaining notes are on the crystal's structure and ground state.", "The gap in r²SCAN is typically 20 to 30% too narrow, by our tests."], "caution": "Some of these results are doubtful; see the notes after them.", "values": {"lines_allowed_by_symmetry": 39, "strongest_line_cm-1": 54, "strongest_line_percent_of_area": 24, "strongest_line_efficiency_1e-9_per_cm_per_sr": 1400, "total_efficiency_1e-9_per_cm_per_sr": 5600, "lines": [{"frequency_cm-1": 54, "symmetry": "A′", "area_percent_of_strongest": 100, "kinetic_energy_and_motion": "W 63%, Se 26%"}, {"frequency_cm-1": 60, "symmetry": "A″", "area_percent_of_strongest": 9, "kinetic_energy_and_motion": "O 86%"}, {"frequency_cm-1": 94, "symmetry": "A″", "area_percent_of_strongest": 3, "kinetic_energy_and_motion": "O 57%, W 39%"}, {"frequency_cm-1": 100, "symmetry": "A″", "area_percent_of_strongest": 3, "kinetic_energy_and_motion": "O 52%, W 37%"}, {"frequency_cm-1": 105, "symmetry": "A′", "area_percent_of_strongest": 33, "kinetic_energy_and_motion": "O 64%, W 25%"}, {"frequency_cm-1": 124, "symmetry": "A′", "area_percent_of_strongest": 24, "kinetic_energy_and_motion": "O 63%, Se 22%"}, {"frequency_cm-1": 146, "symmetry": "A″", "area_percent_of_strongest": 2, "kinetic_energy_and_motion": "Se 54%, O 36%"}, {"frequency_cm-1": 157, "symmetry": "A′", "area_percent_of_strongest": 9, "kinetic_energy_and_motion": "O 44%, Se 29%, W 26%"}, {"frequency_cm-1": 167, "symmetry": "A″", "area_percent_of_strongest": 11, "kinetic_energy_and_motion": "O 48%, Se 32%, W 20%"}, {"frequency_cm-1": 185, "symmetry": "A′", "area_percent_of_strongest": 15, "kinetic_energy_and_motion": "O 64%, W 22%"}, {"frequency_cm-1": 209, "symmetry": "A″", "area_percent_of_strongest": 13, "kinetic_energy_and_motion": "O 64%, Se 27%"}, {"frequency_cm-1": 221, "symmetry": "A″", "area_percent_of_strongest": "<1", "kinetic_energy_and_motion": "O 70%, Se 18%"}, {"frequency_cm-1": 234, "symmetry": "A′", "area_percent_of_strongest": 10, "kinetic_energy_and_motion": "O 90%"}, {"frequency_cm-1": 252, "symmetry": "A′", "area_percent_of_strongest": 10, "kinetic_energy_and_motion": "O 92%"}, {"frequency_cm-1": 265, "symmetry": "A″", "area_percent_of_strongest": 6, "kinetic_energy_and_motion": "O 76%, W 19%"}, {"frequency_cm-1": 279, "symmetry": "A′", "area_percent_of_strongest": 6, "kinetic_energy_and_motion": "O 62%, Se 36%"}, {"frequency_cm-1": 295, "symmetry": "A′", "area_percent_of_strongest": 15, "kinetic_energy_and_motion": "O 67%, Se 29%"}, {"frequency_cm-1": 322, "symmetry": "A″", "area_percent_of_strongest": "<1", "kinetic_energy_and_motion": "O 46%, Se 38%, W 16%"}, {"frequency_cm-1": 345, "symmetry": "A′", "area_percent_of_strongest": 12, "kinetic_energy_and_motion": "O 73%"}, {"frequency_cm-1": 360, "symmetry": "A′", "area_percent_of_strongest": 2, "kinetic_energy_and_motion": "O 76%, Se 22%"}, {"frequency_cm-1": 364, "symmetry": "A″", "area_percent_of_strongest": 1, "kinetic_energy_and_motion": "O 59%, Se 29%"}, {"frequency_cm-1": 369, "symmetry": "A″", "area_percent_of_strongest": 1, "kinetic_energy_and_motion": "O 64%, W 34%"}, {"frequency_cm-1": 373, "symmetry": "A′", "area_percent_of_strongest": 3, "kinetic_energy_and_motion": "O 96%"}, {"frequency_cm-1": 383, "symmetry": "A″", "area_percent_of_strongest": "<1", "kinetic_energy_and_motion": "O 87%"}, {"frequency_cm-1": 395, "symmetry": "A″", "area_percent_of_strongest": "<1", "kinetic_energy_and_motion": "O 93%"}, {"frequency_cm-1": 433, "symmetry": "A′", "area_percent_of_strongest": 1, "kinetic_energy_and_motion": "O 92%"}, {"frequency_cm-1": 435, "symmetry": "A″", "area_percent_of_strongest": "<1", "kinetic_energy_and_motion": "O 85%"}, {"frequency_cm-1": 470, "symmetry": "A″", "area_percent_of_strongest": "<1", "kinetic_energy_and_motion": "O 94%"}, {"frequency_cm-1": 482, "symmetry": "A′", "area_percent_of_strongest": 7, "kinetic_energy_and_motion": "O 96%"}, {"frequency_cm-1": 502, "symmetry": "A′", "area_percent_of_strongest": 6, "kinetic_energy_and_motion": "O 94%; stretches W–O and Se–O"}, {"frequency_cm-1": 590, "symmetry": "A″", "area_percent_of_strongest": 16, "kinetic_energy_and_motion": "O 92%; stretches W–O and Se–O"}, {"frequency_cm-1": 590, "symmetry": "A′", "area_percent_of_strongest": 17, "kinetic_energy_and_motion": "O 97%; stretches W–O"}, {"frequency_cm-1": 685, "symmetry": "A″", "area_percent_of_strongest": 4, "kinetic_energy_and_motion": "O 88%; stretches Se–O and W–O"}, {"frequency_cm-1": 719, "symmetry": "A′", "area_percent_of_strongest": 24, "kinetic_energy_and_motion": "O 87%; stretches Se–O"}, {"frequency_cm-1": 861, "symmetry": "A″", "area_percent_of_strongest": 4, "kinetic_energy_and_motion": "O 92%; stretches Se–O and W–O"}, {"frequency_cm-1": 887, "symmetry": "A′", "area_percent_of_strongest": 16, "kinetic_energy_and_motion": "O 91%; stretches Se–O"}, {"frequency_cm-1": 933, "symmetry": "A″", "area_percent_of_strongest": 3, "kinetic_energy_and_motion": "O 92%; stretches W–O"}, {"frequency_cm-1": 1019, "symmetry": "A′", "area_percent_of_strongest": 21, "kinetic_energy_and_motion": "O 93%; stretches W–O"}, {"frequency_cm-1": 1029, "symmetry": "A″", "area_percent_of_strongest": 2, "kinetic_energy_and_motion": "O 95%; stretches W–O"}], "optical_modes_by_where_symmetry_allows_them": {"Raman and infrared": "19A′ + 20A″"}, "mean_electronic_permittivity": 4.42}, "structure": {"cell": {"a": 8.623, "b": 6.612, "c": 7.29, "beta": 110}, "sites": [["W", "4a", 0, 0.0064, 0], ["Se", "4a", 0.0294, 0.4428, 0.2886], ["O", "4a", 0.0097, 0.2861, 0.087], ["O", "4a", 0.2076, 0.0254, 0.577], ["O", "4a", 0.229, 0.4341, 0.4119], ["O", "4a", 0.4479, 0.2241, 0.9196], ["O", "4a", 0.4664, 0.4268, 0.2411]], "relaxed_in": "r²SCAN", "starting_structure": "a calculated one from the Alexandria database"}, "ground_state": {"method": "r²SCAN", "program": "dft", "energy_above_hull_meV_per_atom": 45, "magnetic_order": "none"}, "notes_on_the_results": {"notes": ["In the vibration at 54 cm⁻¹, with the largest move of an atom taken as 0.1 Å, the first-order changes of length include −0.01 to +0.02 Å for Se–O (1.65 to 1.76 Å long, and changing most at 1.76) and −0.08 to +0.07 Å for W–O (1.70 to 1.96 Å long, and changing most at 1.95).", "For the three strongest lines, the sites with at least 15% of the kinetic energy are: W (63%) and Se (26%) in the A′ line at 54 cm⁻¹; W (25%), O3 (20%), O2 (18%) and O1 (17%) in the A′ line at 105 cm⁻¹; O3 (38%) and Se (22%) in the A′ line at 124 cm⁻¹. An element's sites are numbered in the structure's order.", "With a least direct gap of only 2.82 eV in r²SCAN, the Raman strengths are rough, and in our test a gap of 1.2 eV gave ZnO the wrong strongest line. They grow fast as a gap narrows, so any error in the gap shows in them, and a laser of 2.33 eV that is near the real gap, or above it, gives other strengths, by resonance.", "Polar modes are given at their transverse frequencies, with only the Raman area that is scattered within about 15 cm⁻¹ of those. Their longitudinal and oblique waves scatter at other frequencies, up to 1042 cm⁻¹, and are left out of the lines, the total and the shares."]}, "run_times": {"this_property": ["r²SCAN DFPT Γ-point phonons, permittivity and Born charges with their ground state (14 atoms, 75 k-points, further k-points of its own for the field's response): 30 s on 16 vCPUs (AMD EPYC).", "r²SCAN DFPT Raman tensors and χ⁽²⁾ with their ground state (14 atoms, 100 k-points, further k-points of its own for the field's response): 98 s on 16 vCPUs (AMD EPYC).", "Together these used 34 vCPU-minutes."]}}